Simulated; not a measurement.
{"molecule": "Sn(O)Me", "what": "The cross section and rate for the ionisation of methyloxotin by electrons, with its polarisability, in the gas", "formula": "CH3OSn", "ligands": {"Me": "methyl"}, "about": "Each species is calculated as one molecule in vacuum, in its lowest form found. Molecules are chosen to fill series, and some have never been made.", "series": ["The ions of M(O)Me, in the gas", "The ions of Sn(O)X, in the gas", "The ions of Sn(O)Meₙ, in the gas"], "method": {"structure": "The lowest form found of the neutral, a doublet, from starts that the learned potential OrbMol-v2 proposed. It was relaxed in ωB97X-D3(BJ), in PySCF.", "cross_section": "The binary-encounter-Bethe (BEB) model of Kim and Rudd (Phys. Rev. A 50, 3954), a formula with no fitted constant, on the binding and kinetic energies of Hartree–Fock orbitals from PySCF 2.15.1. Those are in def2-TZVP. The level with the largest share (94%) of the orbital that ωB97X-D3(BJ)'s ion lacks is moved to ωB97M-V's vertical ionisation energy, as is any that lies above that, and the others keep Hartree–Fock's energies, which are often too deep. The rates depend strongly on those levels, so they're rougher than the peak. It's the total over all the ions that a collision gives, but leaves out excitation followed by autoionisation. Orbitals of like energies are listed together. Atoms beyond Ne have that basis uncontracted, and SBKJC core potentials, after Huo and Kim (Chem. Phys. Lett. 319, 576). Ionisation from those cores is left out.", "on_G₀W₀'s_levels": "The same sum, on ωB97X-D3(BJ)'s orbitals in that basis, with their binding energies from PySCF's G₀W₀ (density-fitted, by analytic continuation), and with no level moved. Each estimates a band of the photoelectron spectrum, without spin–orbit coupling, though beyond about 20 eV a real band often breaks up into satellites. Levels that DFT puts deeper than 40 eV only keep DFT's energies, and are marked so. A level's make-up is Löwdin's, in the free atoms' orbitals. Each spin has levels of its own, which only roughly stand for the ion's multiplets.", "dipole_and_polarisability": "ωB97M-V without its VV10 term, in PySCF, with all electrons in x2c-TZVPPall and diffuse functions. The polarisability is the electronic part alone, from the dipole in small static fields."}, "checks_against_measurements": ["On 13 measured peak cross sections of main-group molecules (etchants, CO2 and halides of Si, Ga, Ge and Sn), BEB on Hartree–Fock's levels is off by a mean of 1.54 Å² (20.6%), and it misses the limits that were set beforehand (20% in values, 50% in their differences, and 85% of those with the right sign). Its mean signed error is -9.8%, and its largest is 3.71 Å². Its differences between related molecules are 38% off, and 10 of the 11 that are clearly not zero have the right sign. On those 13, BEB on G₀W₀'s levels is off by 22.7%, and misses the limits too. On 7 more (alcohols, oxides of nitrogen and C2H2), which are too few to judge, the two are off by 12.5% and 20.6%, or 16.1% and 19.5% with a rough value for SiMe4.", "The rates, and the cross sections away from the peak, aren't checked.", "On 240 measured photoelectron bands up to 20 eV, of 50 small closed-shell molecules with no metal (matched in order), G₀W₀ is off by a mean of 0.24 eV (1.6%) and at most 1.0 eV, which passes the limit of 3% that was set beforehand. On 58 measured first bands of closed shells, many with heavy atoms, G₀W₀ is off by a mean of 0.15 eV (1.3%) and at most 0.5 eV, which passes the limit of 3% that was set beforehand. Radicals' aren't checked.", "On 16 measured polarisabilities (of hydrides, halides, three metallocenes and OsO4), ωB97M-V is off by a mean of 0.31 Å³ (3.6%), which passes the limit of 6% that was set beforehand, as do its trends. It had no case like this one, so this counts as unchecked."], "doubts": ["Some of these results are doubtful; see the notes after them."], "vertical_ionisation_energy_eV": {"ωB97M-V": 8.87, "PBE0-D3(BJ)": 8.84, "r²SCAN-D4": 8.87, "B2GP-PLYP-D3(BJ)": 8.85, "CCSD(T)": 8.96}, "Hartree–Fock_orbitals_[binding_eV,kinetic_eV,electrons]": [[8.8, 16.9, 1, "moved to the ionisation energy"], [8.8, 18.9, 1, "moved to the ionisation energy"], [12.0, 38.1, 1], [12.6, 54.7, 1], [12.8, 35.8, 1], [14.1, 59.1, 1], [15.2, 25.6, 4], [16.1, 33.1, 1], [16.7, 46.2, 1], [16.9, 57.2, 1], [25.3, 32.2, 2], [31.0, 73.5, 1], [35.6, 80.3, 1], [305.2, 435.9, 2], [559.6, 794.7, 2]], "BEB_cross_section_Å²": {"10 eV": 0.278, "12 eV": 0.764, "15 eV": 1.64, "20 eV": 3.52, "30 eV": 5.99, "50 eV": 7.83, "70 eV": 8.12, "100 eV": 7.79, "200 eV": 6.07, "500 eV": 3.52, "1000 eV": 2.12}, "its_peak": {"eV": 68, "Å²": 8.12}, "BEB_rate_coefficient_for_Maxwellian_electrons_m³_per_s": {"kT = 2 eV": {"value": 3.8e-16, "with_the_methods'_highest_and_lowest_ionisation_energies": [3.6e-16, 3.8e-16]}, "kT = 3 eV": {"value": 2.5e-15, "with_the_methods'_highest_and_lowest_ionisation_energies": [2.4e-15, 2.5e-15]}, "kT = 5 eV": {"value": 1.4e-14, "with_the_methods'_highest_and_lowest_ionisation_energies": [1.3e-14, 1.4e-14]}, "kT = 10 eV": {"value": 6.3e-14, "with_the_methods'_highest_and_lowest_ionisation_energies": [6.2e-14, 6.3e-14]}}, "on_G₀W₀'s_levels": {"G₀W₀_levels_[binding_eV,kinetic_eV,electrons,make-up]": [[9.1, 23.4, 2, "34% Sn 5p, 24% Sn 5s"], [10.5, 54.2, 1, "89% O 2p"], [10.8, 44.9, 1, "56% O 2p, 25% C 2p"], [11.3, 57.8, 1, "92% O 2p"], [11.4, 49.1, 1, "63% O 2p, 20% C 2p"], [12.8, 58.8, 1, "86% O 2p"], [14.5, 25.9, 4, "58% C 2p, 36% H 1s"], [14.5, 26.3, 1, "46% Sn 5s, 24% O 2p"], [14.9, 27.7, 1, "44% Sn 5s, 28% O 2p"], [22.5, 33.2, 2, "52% C 2s, 38% H 1s"], [26.5, 74.8, 1, "85% O 2s"], [28.5, 79.0, 1, "87% O 2s"], [279.5, 435.5, 2, "99% C 1s", "DFT's"], [522.9, 794.0, 2, "100% O 1s", "DFT's"]], "BEB_cross_section_Å²": {"10 eV": 0.182, "12 eV": 0.746, "15 eV": 1.87, "20 eV": 4.08, "30 eV": 6.85, "50 eV": 8.88, "70 eV": 9.17, "100 eV": 8.77, "200 eV": 6.81, "500 eV": 3.94, "1000 eV": 2.37}, "its_peak": {"eV": 68, "Å²": 9.18}, "BEB_rate_coefficient_for_Maxwellian_electrons_m³_per_s": {"kT = 2 eV": 3.7e-16, "kT = 3 eV": 2.6e-15, "kT = 5 eV": 1.5e-14, "kT = 10 eV": 7.1e-14}, "agreement": "Its first level, at 9.01 eV, is 2% above ωB97M-V's vertical ionisation energy. Its peak is 13% above that on Hartree–Fock's levels, and its rate at kT = 3 eV is 6% above theirs."}, "in_ωB97M-V": {"dipole_moment_D": 3.2, "mean_polarisability_Å³": 9.99}, "atoms_in_ωB97X-D3(BJ)_Å": "Sn 0.000 0.000 0.000; O 1.647 -0.377 -0.940; C 0.483 -1.202 1.754; H 0.577 -2.246 1.445; H 1.441 -0.870 2.157; H -0.295 -1.107 2.511", "notes_on_the_results": {"doubts": ["In ωB97M-V, Sn(O)Me⁺ at the neutral's structure is a mixture of spins (⟨S²⟩ is 0.84, against 0.00 for a pure singlet), and no energy is corrected for that."]}, "run_times": ["ωB97X-D3(BJ) relaxations of a neutral species, with its vibrations, and its single points in four functionals and with spin–orbit coupling, and its ions at that structure, its Hartree–Fock orbitals and its dipole in small fields, in PySCF (6 atoms): 362 s on 4 vCPUs (AMD EPYC).", "ωB97X-D3(BJ) single points of a neutral and its cation, with the neutral's Hartree–Fock orbitals and G0W0 levels, in PySCF (6 atoms): 82 s on 4 vCPUs (Intel Xeon)."]}